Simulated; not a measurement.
{"formula": "TiAs", "space_group": "P6_3/mmc", "property": "pair of antisites", "of": {"defect": "As and Ti on each other's sites", "charge": 0}, "method": {"name": "r²SCAN supercell, relaxed in a fixed cell", "program": "dft", "known_error": "It wasn't checked against measurement; in our tests larger cells changed it by up to 0.52 eV, and may change it by more where the two atoms aren't neighbours or leave their sites."}, "notes": ["Two nearby atoms of unlike elements, from among As and Ti, were exchanged in a supercell of 48 atoms that repeats every 9.5 Å, and all atoms were relaxed in the fixed cell."], "structure": {"cell": {"a": 3.672, "c": 6.039}, "sites": [["Ti", "2a", 0, 0, 0], ["As", "2c", "1/3", "2/3", 0.25]], "relaxed_in": "r²SCAN", "starting_structure": "a calculated one from the Materials Project"}, "values": {"energy_to_exchange_two_nearby_atoms_eV": 7.43}, "ground_state": {"method": "r²SCAN", "program": "dft", "energy_above_hull_meV_per_atom": 7, "magnetic_order": "none"}, "notes_on_the_results": {"notes": ["The cheapest pair that stays exchanged is As–Ti (4.50 Å), whose exchange takes 7.43 eV.", "The mean distance to the atoms that were nearest to each site goes from 2.60 to 2.97 Å with Ti on As's site (6 Ti, which end at 2.59 to 3.68 Å) and from 2.60 to 2.72 Å with As on Ti's site (6 As, which end at 2.48 to 2.95 Å). Those atoms are each site's nearest before the swap, and needn't be so afterwards. The distances that shorten by 0.4 Å or more, to under 3.6 Å, are 2 As–Ti from 3.67 to 2.62 Å, 1 Ti–Ti from 4.50 to 3.25 Å, 2 As–Ti from 3.69 to 2.91 Å and 1 As–Ti from 4.50 to 3.52 Å. One Ti atom moves by 1.3 Å.", "A learned potential (PET-OMat) gave DFT its first guesses, and found no other low minimum by pushing the atoms around this pair, leaving aside any in which it goes back. Also relaxed: As–Ti (5.00 Å) from its first guess, 0.10 eV higher; As–Ti (5.00 Å) from a pushed guess, 0.19 eV higher. Part of that comparison is only on the relaxation's coarser k-points. As–Ti (2.60 Å) doesn't count, since on relaxing one of the two atoms goes back to its own site. But the exchange of As–Ti (2.60 Å) then leaves another defect, with an atom of Ti 2.4 Å from the nearest Ti site. That takes only about 4.1 eV, on the relaxation's k-points and with no further check, so the crystal may disorder more easily than its swap suggests.", "The remaining notes are on the crystal's structure and ground state.", "The crystal lies 7 meV per atom above another structure of this formula, one from the Materials Project in space group P6_3/mmc too but with its atoms arranged differently."]}, "run_times": {"this_property": ["The learned potential PET-OMat, relaxations of a supercell with an antisite pair, 2 runs (48 atoms): 28 s (1 defect position) and 49 s (2 defect positions) on 16 vCPUs (AMD EPYC).", "r²SCAN relaxation in a fixed cell, 6 runs (48 atoms, 3×3×3 k-mesh): from 72 s (5 steps) to 4.8 min (17 steps) on 16 vCPUs (AMD EPYC), summing to 14 min.", "r²SCAN single point, 7 runs (48 atoms): from 2.9 min (196 k-points) to 8.8 min (3×3×3 k-mesh, spin-polarised) on 16 vCPUs (AMD EPYC), summing to 38 min.", "r²SCAN single point, 2 runs (4 atoms): 6 s (324 k-points) and 14 s (2,352 k-points) on 4 vCPUs (AMD EPYC).", "Together these used 14 vCPU-hours.", "Its runs, timed or not, include those on the perfect crystal."]}}